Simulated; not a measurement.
{"formula": "WMo2O6", "space_group": "P4_2/mnm", "property": "magnetocrystalline anisotropy and orbital moments", "method": {"name": "r²SCAN with spin–orbit coupling, in the projected form, by second variation, without the spins' canting", "program": "dft", "known_error": "On insulators with first-row d³ or high-spin d⁵ ions in our tests, it missed the measured anisotropy by up to 0.35 meV per magnetic atom. On eight of those in the DFT code, second variation missed by up to 0.13 meV, which was half of that crystal's measured value, and gave the wrong sign for one with a tiny anisotropy. r²SCAN has no unique form for spins that can tilt. On 60 random magnets with small cells, in the DFT code but with older PAW data and coarser k-meshes, the spin–orbit part in its multicollinear form, which we trust less, differed from the projected form's by a median of 21%, and had the other sign for 6."}, "notes": ["Spin–orbit coupling is added to the collinear state by second variation. In r²SCAN the spin moments within atomic spheres are Mo ±1.51 μB. This calculation leaves out the U, so its moments and gap differ from the ground state's. Without spin–orbit coupling, and on a rough k-mesh, the gap is about 0.4 eV.", "With 4d and 5d ions we have set three insulators against measurements, whose sizes are uncertain by a factor of two or three. For SrRu₂O₆ and NaOsO₃ r²SCAN gave the measured easy axis, but a smaller size, by up to about five times, or fifteen with canting left out. For (NH₄)₂ReF₆, with rubidium standing in for its ammonium, it gave about twice the size that a powder's susceptibility suggests, and the other sign.", "The anisotropy is for 0 K, and includes the dipolar energy. We haven't tested the orbital moments against measurements.", "The remaining notes are on the crystal's structure and ground state.", "The gap in r²SCAN+U may be too narrow, but a U on Mo or W can also open a gap in a crystal that is really a metal.", "r²SCAN+U can choose the wrong magnetic order, or give one to a crystal that really has none."], "caution": "Some of these results are doubtful; see the notes after them.", "values": {"anisotropy_constant_MJ_per_m3": 0.28, "anisotropy_energy_meV_per_magnetic_atom": 0.094, "easy_axis": "c", "direction_is_clear_of_the_known_error": false, "orbital_moments_μB": {"spins along c": {"Mo": -0.065}, "spins along a": {"Mo": -0.065}}}, "structure": {"cell": {"a": 4.776, "c": 9.368}, "sites": [["W", "2a", 0, 0, 0], ["Mo", "4e", 0, 0, 0.3359], ["O", "4f", 0.2873, 0.2873, 0], ["O", "8j", 0.3106, 0.3106, 0.3477]], "relaxed_in": "r²SCAN+U (U = 3 eV on W and 2.7 eV on Mo)", "starting_structure": "a calculated one from the Alexandria database"}, "ground_state": {"method": "r²SCAN+U", "program": "dft", "energy_above_hull_meV_per_atom": 0, "magnetic_order": "antiferromagnetic"}, "notes_on_the_results": {"notes": ["In the calculated order, spins are opposed in all of the Mo–Mo pairs at 3.07 Å and in all at 3.74 Å. The real crystal's pattern can be another.", "The easy axis comes out as c. Spins at right angles to it, along a, cost 0.094 meV per magnetic atom more, so K = 0.281 MJ/m³, to within about 0.010 from the k-points and their smearing. In our tests on insulators semilocal functionals have missed by as much as this K, so which direction is easiest is in some doubt.", "In meV per magnetic atom, the energy along a less that along c is made of +0.102 from spin–orbit coupling in second variation and −0.008 from the dipolar fields between the atoms (without a sample's shape). Half the change in each element's spin–orbit energy is W +0.325, Mo −0.199, O −0.006. That splits what two elements cause together equally between them, and would add up to the first part if second order were exact.", "Orbital moments are means over a site's atoms, projected on orthogonalised (Löwdin) atomic orbitals, in second variation, and positive where parallel to the atom's spin.", "The elements' parts nearly cancel, so second variation may be far off a self-consistent result.", "The dipolar part is summed over the spin density of the run without spin–orbit coupling. It leaves out each atom's field on itself, taking an atom to be all the points that lie nearest to it. With touching spheres as the atoms, it would be −0.013 meV per magnetic atom, in place of −0.008.", "In its projected form, r²SCAN sees the spin density only along the direction that is being tested, so a tilt of the spins away from that direction has no exchange field. Symmetry lets the spins cant when they lie along some of these directions. The projected form leaves out the energy of that canting, which can exceed the whole anisotropy, and reverse its sign. Second variation in the multicollinear form, which includes canting but can also give an ion a false anisotropy, above all one of spin ½, would make the whole energy along a less that along c +0.130 meV per magnetic atom, in place of +0.094.", "The finest k-mesh has 512 points, with a smearing of 0.05 eV. The directions are compared by their free energies at that smearing. The PAW data and the cutoff, of 594 eV, are the defaults of the DFT code.", "The remaining notes are on the crystal's structure and ground state.", "A U works against bonds between atoms of Mo or W, and favours moments in their place: in our tests with r²SCAN, it removed the pairs of MoO₂'s measured structure, and took the real La₂Mo₂O₇ from 9 to 67 meV per atom above the hull. Here such atoms have moments and lie near enough to bond, so those moments, the structure and any gap may be false, and the crystal may seem more stable than it is."]}, "run_times": {"this_property": ["r²SCAN single point, 2 runs (18 atoms, spin-polarised): 42 s (75 k-points) and 43 s (64 k-points) on 4 vCPUs (Intel Xeon).", "NumPy and SciPy, dipolar sum over the spin density: 24 s on 4 vCPUs (Intel Xeon).", "r²SCAN single point with force-theorem magnetic anisotropy, continued from the converged state, 3 runs (18 atoms, 64 k-points, spin-polarised): from 2.0 min to 6.8 min (512-point k-mesh for the non-self-consistent bands) on 4 vCPUs (Intel Xeon), summing to 14 min.", "Together these used 64 vCPU-minutes."]}}